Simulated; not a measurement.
{"formula": "C45H27EuO6", "space_group": "P1", "property": "surface energy and work function", "of": {"face": "(0 1 0)", "terminations": ["H (out of HC), with H at 0.45 Å, half a plane of C at 1.02 Å, half a plane of C at 1.26 Å, H at 1.89 Å, HC at 2.06 Å and C at 2.59 Å beneath it as cut", "H, with H at 0.50 Å, H at 0.71 Å, half a plane of C at 0.96 Å, half a plane of C at 1.23 Å, H at 1.32 Å, C at 1.66 Å, C at 1.92 Å, C (out of HC) at 2.30 Å and C at 2.48 Å beneath it as cut"]}, "method": {"name": "r²SCAN+rVV10 on a slab", "program": "dft", "known_error": "In our r²SCAN tests on four faces of Fe and Ni, work functions were 0.25 to 1.0 eV too low, and Fe's mean surface energy matched measurement; other magnets' are untested."}, "notes": ["The slab was started in the crystal's magnetic order, and no other was tried at the face.", "Its f electrons can settle in other orbitals than the crystal's, which isn't checked directly. In our tests that moved a metal's surface energy by about 0.1 J/m², and made an oxide's far too high.", "The surface stress is rough: in our test on one face of a metal, it went from 0.8 to 1.9 N/m with the mesh and the thickness.", "Layers, chains or molecules can stay where the learned potential left them, with forces under the limit, so the outer atoms' moves are unsure.", "The moments are sizes, for each element's outermost atoms, however deep those lie. Each is within a sphere whose radius is about 0.4 of its atom's shortest bond, so a change in that bond at the face changes the value by that alone.", "The cut isn't flat, but goes round some atoms.", "The cut breaks no bond between nearest neighbours.", "The slab's two sides differ, so its energy and stress are their means, and any pair of numbers is in the order of the terminations.", "The slab is bare and stoichiometric. A learned potential (PET-OMat) chose its cut and starting positions, from which r²SCAN+rVV10 relaxed it, with its middle held. A reconstruction may have been missed, and no other thickness was tried.", "The remaining notes are on the crystal's structure and ground state.", "r²SCAN can make the volume of a compound of divalent Eu 5% too small. It also binds trivalent Eu too weakly, by about 0.6 eV for each Eu atom beyond its usual error, in our test against measurement."], "caution": "The crystal's structure or ground state is in some doubt; see the notes after the results.", "structure": {"cell": {"a": 3.755, "b": 15.515, "c": 15.959, "alpha": 118.33, "beta": 94.35, "gamma": 94.98}, "sites": [["Eu", "1a", 0, 0, 0], ["H", "1a", 0.0936, 0.3734, 0.8032], ["H", "1a", 0.1019, 0.8633, 0.7422], ["H", "1a", 0.1242, 0.4325, 0.5064], ["H", "1a", 0.1384, 0.7209, 0.4388], ["H", "1a", 0.2001, 0.8002, 0.2465], ["H", "1a", 0.2275, 0.8443, 0.1192], ["H", "1a", 0.2782, 0.3186, 0.5642], ["H", "1a", 0.279, 0.1481, 0.5359], ["H", "1a", 0.3357, 0.6359, 0.2209], ["H", "1a", 0.3631, 0.442, 0.1749], ["H", "1a", 0.3649, 0.2712, 0.1408], ["H", "1a", 0.3911, 0.7413, 0.7756], ["H", "1a", 0.4323, 0.8767, 0.4524], ["H", "1a", 0.4982, 0.5149, 0.0644], ["H", "1a", 0.537, 0.6163, 0.6216], ["H", "1a", 0.5953, 0.4691, 0.901], ["H", "1a", 0.6307, 0.2216, 0.9424], ["H", "1a", 0.6598, 0.582, 0.3311], ["H", "1a", 0.6681, 0.4169, 0.7338], ["H", "1a", 0.671, 0.0337, 0.2578], ["H", "1a", 0.6787, 0.0501, 0.55], ["H", "1a", 0.6815, 0.4542, 0.6002], ["H", "1a", 0.919, 0.2252, 0.6453], ["H", "1a", 0.9516, 0.3708, 0.9515], ["H", "1a", 0.9567, 0.5487, 0.4544], ["H", "1a", 0.969, 0.7168, 0.5849], ["H", "1a", 0.972, 0.0062, 0.3828], ["C", "1a", 0.1044, 0.7847, 0.5913], ["C", "1a", 0.1449, 0.1617, 0.4817], ["C", "1a", 0.1469, 0.2562, 0.4973], ["C", "1a", 0.178, 0.8671, 0.6798], ["C", "1a", 0.1971, 0.7873, 0.5081], ["C", "1a", 0.2745, 0.7478, 0.178], ["C", "1a", 0.2877, 0.7724, 0.1065], ["C", "1a", 0.3006, 0.8226, 0.9521], ["C", "1a", 0.3498, 0.6541, 0.1633], ["C", "1a", 0.352, 0.9579, 0.6908], ["C", "1a", 0.3531, 0.0418, 0.8689], ["C", "1a", 0.3593, 0.8734, 0.5155], ["C", "1a", 0.3749, 0.7042, 0.0149], ["C", "1a", 0.3773, 0.7242, 0.9376], ["C", "1a", 0.4334, 0.0449, 0.7802], ["C", "1a", 0.4371, 0.5868, 0.0767], ["C", "1a", 0.4399, 0.9608, 0.6059], ["C", "1a", 0.4444, 0.6527, 0.8464], ["C", "1a", 0.4495, 0.6089, 0.0001], ["C", "1a", 0.4496, 0.6708, 0.767], ["C", "1a", 0.482, 0.1271, 0.1707], ["C", "1a", 0.4956, 0.331, 0.2092], ["C", "1a", 0.4969, 0.4269, 0.2283], ["C", "1a", 0.5272, 0.5589, 0.8337], ["C", "1a", 0.5298, 0.5398, 0.9107], ["C", "1a", 0.5323, 0.6007, 0.681], ["C", "1a", 0.5947, 0.134, 0.7879], ["C", "1a", 0.6049, 0.049, 0.6141], ["C", "1a", 0.6078, 0.4877, 0.7427], ["C", "1a", 0.6128, 0.5083, 0.6686], ["C", "1a", 0.6539, 0.2118, 0.2644], ["C", "1a", 0.66, 0.3088, 0.2788], ["C", "1a", 0.6635, 0.5065, 0.3174], ["C", "1a", 0.6836, 0.1353, 0.7024], ["C", "1a", 0.6929, 0.2219, 0.8775], ["C", "1a", 0.8024, 0.096, 0.3243], ["C", "1a", 0.8034, 0.1931, 0.3368], ["C", "1a", 0.8259, 0.4884, 0.3859], ["C", "1a", 0.8278, 0.3901, 0.3694], ["C", "1a", 0.8581, 0.2244, 0.7103], ["C", "1a", 0.8708, 0.3051, 0.8823], ["C", "1a", 0.9528, 0.3067, 0.7979], ["C", "1a", 0.9702, 0.081, 0.3944], ["C", "1a", 0.9803, 0.2751, 0.4257], ["C", "1a", 0.9885, 0.3709, 0.4395], ["O", "1a", 0.0432, 0.8271, 0.9], ["O", "1a", 0.1551, 0.099, 0.923], ["O", "1a", 0.2237, 0.069, 0.1687], ["O", "1a", 0.4802, 0.9772, 0.8865], ["O", "1a", 0.4907, 0.9013, 0.0193], ["O", "1a", 0.5936, 0.1167, 0.0929]], "relaxed_in": "r²SCAN+rVV10", "starting_structure": "a measured one from the Crystallography Open Database", "slab": {"atoms": 79, "thickness_A": 13.5, "surface_cell": {"a": 3.75, "b": 15.96, "gamma": 94.4}}}, "values": {"mean_surface_energy_J_per_m2": 0.087, "work_function_eV": [4.23, 4.26], "mean_tensile_surface_stress_averaged_over_directions_N_per_m": 0.0, "outer_atoms_move_out_from_slab_middle_A": [{"H": -0.01}, {"H": 0.02}], "moment_within_spheres_of_topmost_atoms_μB": [{"Eu": 6.19}, {"Eu": 6.19}], "their_moment_within_spheres_in_the_crystal_μB": [{"Eu": 6.18}, {"Eu": 6.18}]}, "ground_state": {"method": "r²SCAN+rVV10", "program": "dft", "energy_above_hull_meV_per_atom": 173, "magnetic_order": "ferromagnetic", "kind_of_order_is_decided_in_this_method": false}, "notes_on_the_results": {"notes": ["The remaining notes are on the crystal's structure and ground state.", "The crystal's relaxation began in space group R3 with 79 atoms in the primitive cell, and didn't keep that symmetry.", "Its Eu has a moment of about 6 μB, which marks it as trivalent, or nearly so. The real trivalent ion has no moment in its ground state, since its orbital moment, which is left out here, cancels its spin. r²SCAN+rVV10 also puts its one empty majority-spin 4f level at or just above the Fermi level, which closes any real gap or makes it far too narrow.", "The magnetic order is undecided, since the lowest states are too close to rank with confidence.", "The ground state's Fermi level lies about 0.8 eV above a gap of about 0.4 eV, with 9 electrons between them for every 79 atoms, and less than 0.1 eV below a gap of about 1.8 eV, with 1 hole between them for every 79 atoms. A functional without exact exchange, or a high symmetry, can spread out a carrier that the real crystal traps. r²SCAN puts europium's filled 4f states too high, which often closes a gap, and then makes its magnetic order unreliable. In that functional the crystal's electrons nearly fill whole bands, so the real one may well be a semiconductor.", "r²SCAN+rVV10 can choose the wrong magnetic order in a metal."]}, "run_times": {"this_property": ["The learned potential PET-OMat, first guess at the structure, which DFT may not use (79 atoms): 74 s on 4 vCPUs (AMD EPYC).", "The learned potential PET-OMat, screening and relaxations of candidate slabs, 4 runs: from 3.6 min (at most 96 atoms, 1 face) to 21 min (at most 200 atoms, 7 faces) on 16 vCPUs (AMD EPYC), summing to 33 min.", "r²SCAN+rVV10 relaxation in a fixed cell, 3 runs (79 atoms, 30 k-points, spin-polarised, cell with vacuum): from 2.6 min (8 steps) to 6.9 min (6 steps) on 16 vCPUs, summing to 15 min.", "r²SCAN+rVV10 single point, 6 runs (79 atoms, spin-polarised): from 2.3 min (60 k-points, cell with vacuum) to 14 min (300 k-points) on 16 vCPUs, summing to 44 min.", "Together these used 25 vCPU-hours.", "These runs were for 3 cuts of its faces together."]}}